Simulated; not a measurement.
{"formula": "Ca2Pt3Si", "space_group": "P6_3/mmc", "property": "Bader charges", "method": {"name": "r²SCAN, with Bader's analysis of the density", "program": "our DFT code", "known_error": "In our tests on over 100 crystals, our DFT code's and VASP's mean charges of an element differed by 0.01 e in the median, and by about 0.3 e at most, in perchlorates, where our DFT code's match a calculation with all the electrons."}, "notes": ["A Bader charge is not an oxidation state: in a salt it's usually smaller, and in an alloy it also counts how the atoms share the space.", "Our own script averages the atoms' charges, and gives any maximum of the density on a bond between two like atoms of a non-metal or metalloid to those atoms.", "Electrons between the atoms, as in an electride, count as an atom's unless the density has a maximum there.", "The values leave out spin–orbit coupling."], "caution": "The crystal's structure or ground state is in some doubt; see the notes after the results.", "structure": {"cell": {"a": 5.534, "c": 8.095}, "sites": [["Ca", "4f", "1/3", "2/3", 0.0637], ["Pt", "6h", 0.8327, 0.6654, 0.25], ["Si", "2a", 0, 0, 0]], "relaxed_in": "r²SCAN", "starting_structure": "a calculated one from the Alexandria database"}, "values": {"mean_charges_e": {"Ca": 1.37, "Pt": -1.07, "Si": 0.47}, "mean_basin_volumes_Å3": {"Ca": 12.4, "Pt": 22.7, "Si": 14.4}}, "ground_state": {"method": "r²SCAN", "program": "our DFT code", "energy_above_hull_meV_per_atom": 40, "magnetic_order": "none"}, "notes_on_the_results": {"notes": ["The remaining notes are on the crystal's structure and ground state.", "Another structure of this formula, one from OQMD in space group R-3m, lies 35 meV per atom below the crystal."]}, "run_times": {"this_property": ["Our DFT code, r²SCAN single point with Bader charges (12 atoms, 486 k-points): 47 s on 4 vCPUs (Intel Xeon)."]}}